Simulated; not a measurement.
{"material": "amorphous SiO₂/largely crystalline HfO₂ with an oxide layer of Al, at 3.6×10¹⁴ cations/cm²", "family": "thinner and thicker dipole layers between amorphous silica and largely crystalline hafnia", "design": {"dopant": "Al", "codopant": null, "share": 50, "cations": 4}, "added_cations_1e14_per_cm2": {"Al": 3.63}, "method": "Learned potentials made this structure. NEP89 quenched the two films, and PET-MAD relaxed them, and then, with every mass set to 25 u, melted the middle of the stack at 5000 K, held it at 3200 K for 4.5 ps, cooled it to 1400 K in 9 ps and then to 100 K, and relaxed it. r²SCAN at 500 eV (PAW, Γ point, dipole correction) then relaxed it for up to 12 steps, towards 0.12 eV/Å. Atoms tagged 0 stayed where the potentials put them, and those tagged 2 moved as one body. The undoped stacks' and crystalline oxides' values were calculated beforehand in the DFT code, with the same PAW files. A threshold shift is the vacuum step of a blank, which is the same stack with a layer of HfO₂, less this stack's. The blank's layer has as many cations as this one. What HSE06 adds to the blank is taken from a blank with eight. No cell was tested for whether bonds still join the silica to the hafnia.", "check_against_measurements": "At this dose the method failed its check. With La, Al and Y, mean shifts from the blank were 0.165 V off, where predicting no shift gives 0.166, though the three came out in the measured order. From the stack with no layer, which wasn't the check's zero, they were 0.05 V off. The measured values were interpolated or scaled from other doses, and the other elements and quantities are unchecked at this one. Measured with Al alone, in other stacks: +40 mV for each 10¹⁴/cm² (Suarez-Segovia et al., IEEE Electron Device Letters), and +0.12 V for 0.56 nm of its oxide (Zheng et al., IEEE Transactions on Electron Devices, 2022).", "limits": "There is no silicon channel, gate metal or fixed charge, and the layer was put at the interface by hand. The potentials have no explicit long-range electrostatics. PET-MAD's energies favour large dipoles more than r²SCAN's do, so it probably exaggerates differences between layers. The slab's free faces can set its gap. The melt's height is fixed by an assumed volume for each oxide, which the added thickness mostly repeats.", "note": "This is one small glass. Its step scatters from glass to glass by 0.6 to 1.2 V, depending on the layer, so only the mean of many is a prediction. A state's shares are as the DFT code divides it among the atoms, and another division would give other shares.", "zero_of_the_shifts": "The blank only adds HfO₂ to HfO₂, which should shift nothing, yet its vacuum step lies 0.21 ± 0.05 V from that of the stack with no layer, for an unknown cause. So the zero of these shifts is unsure by about that much, and those from the blank were mostly more negative than the measured ones.", "threshold_shift_of_all_cells_V": {"mean": 0.254, "standard_error": 0.081, "cells": 128, "mean_from_the_stack_with_no_layer": 0.468}, "r2SCAN": {"vacuum_step_hafnia_less_silica_eV": -1.586, "slab_gap_eV": 3.827, "highest_filled_state_shares": {"O": 0.93, "Si": 0.07, "Hf": 0.0, "Al": 0.0}, "lowest_empty_state_shares": {"O": 0.39, "Si": 0.0, "Hf": 0.61, "Al": 0.0}, "threshold_shift_V": 0.139, "largest_force_left_eV_per_angstrom": 0.114, "dopants": {"Al": {"effective_coordination_number": 4.11, "oxygen_bond_angstrom": 1.772, "share_of_its_oxygens_on_Si": 0.29, "share_of_its_oxygens_on_Hf": 0.79}}, "Si_O_Si_bridges": 44, "oxygens_on_one_Si": 7, "O_O_bonds": 0}, "structure_from_the_learned_potentials": {"cell_angstrom": [10.5, 10.5, 28.0], "elements": "O Si O O O O Si O O O Si O O Si O O Si Si Si O O Si O O O Si Si O Si O O O Si O O Si Si O O Si O Si O Si O O O O Si Si O O Si O O Si O O Si O O O O O O O Si O O O Si O O O Hf O O O O O Hf O O Hf O O Hf O O O Hf O O O Hf O O O Hf O Hf O O O O O O O O O O O Hf O O Hf Hf Hf O O Hf O O Hf Hf Hf Hf Hf Hf Hf O O O Hf Hf Hf O O O O O O Hf O Al O O O O O Al O Al Al", "tags": "0100100010110011011101001011001101001001100010000001001000010111011011111122122211121122122121122121112221121222221121222221212221111111211112121111111111", "positions_angstrom": [[7.891, 5.193, 6.579], [9.395, 2.075, 10.627], [6.822, 0.282, 8.309], [1.609, 0.13, 8.259], [1.831, 1.663, 10.524], [0.536, 1.276, 6.138], [8.693, 3.921, 7.243], [8.406, 7.182, 8.28], [3.709, 8.301, 11.888], [0.491, 7.145, 8.173], [8.907, 4.802, 10.323], [7.874, 1.823, 10.119], [2.058, 3.404, 5.629], [9.74, 7.282, 9.219], [9.829, 6.108, 10.303], [7.091, 9.118, 10.252], [4.563, 2.6, 8.518], [4.124, 6.717, 11.868], [2.776, 4.39, 13.344], [7.481, 5.114, 11.032], [5.439, 8.671, 8.012], [10.137, 0.077, 12.804], [3.94, 5.146, 5.49], [1.858, 6.798, 5.9], [4.198, 6.341, 10.276], [4.308, 0.776, 6.189], [7.196, 6.095, 12.32], [0.919, 9.595, 12.764], [6.03, 9.64, 9.163], [7.02, 7.79, 6.106], [5.598, 9.797, 12.731], [3.561, 0.611, 12.043], [7.302, 1.797, 8.575], [9.604, 8.615, 10.145], [4.41, 7.724, 5.744], [0.564, 7.515, 6.576], [8.352, 8.781, 11.206], [9.622, 7.086, 5.948], [4.414, 2.258, 5.44], [3.21, 2.013, 11.27], [9.994, 1.401, 11.943], [1.221, 1.483, 9.062], [6.127, 2.892, 8.615], [3.434, 6.524, 6.226], [3.704, 4.395, 14.695], [3.928, 3.719, 7.563], [5.436, 10.142, 5.832], [4.317, 1.161, 7.781], [8.194, 6.815, 6.7], [3.628, 3.622, 5.974], [8.135, 2.38, 7.291], [2.99, 5.841, 12.631], [0.884, 2.815, 6.558], [3.536, 6.479, 7.836], [10.138, 1.472, 9.322], [1.424, 10.497, 6.637], [8.848, 4.271, 8.804], [2.868, 0.084, 5.901], [5.616, 8.594, 6.395], [9.638, 3.6, 11.084], [0.703, 9.109, 6.319], [7.955, 7.464, 11.995], [3.245, 3.183, 12.358], [4.761, 10.022, 10.088], [10.112, 3.799, 6.47], [4.136, 2.526, 10.054], [3.112, 5.816, 9.227], [1.507, 2.741, 8.074], [1.942, 4.944, 9.624], [8.773, 9.802, 12.398], [4.422, 9.76, 11.648], [5.587, 6.367, 12.462], [6.441, 8.376, 18.259], [8.739, 8.796, 17.37], [10.088, 0.588, 21.03], [8.34, 9.972, 20.743], [10.096, 0.818, 18.919], [6.588, 9.65, 22.555], [8.339, 7.248, 20.551], [8.335, 1.999, 20.544], [0.436, 2.784, 15.084], [4.846, 0.36, 16.964], [7.833, 5.534, 13.658], [4.837, 8.502, 22.132], [10.121, 6.457, 18.819], [6.59, 9.697, 15.359], [1.336, 8.504, 22.136], [1.336, 4.726, 20.746], [1.28, 3.97, 13.786], [4.837, 9.973, 20.741], [8.336, 3.25, 22.13], [6.527, 4.161, 15.649], [8.338, 4.723, 20.744], [1.805, 6.228, 16.718], [4.848, 7.168, 18.465], [3.088, 1.957, 22.5], [3.092, 7.208, 22.508], [5.466, 1.979, 14.188], [6.587, 5.837, 21.035], [3.035, 0.812, 18.784], [10.208, 10.167, 17.16], [1.178, 1.134, 16.792], [4.835, 4.725, 20.745], [6.584, 7.209, 22.503], [6.586, 1.958, 22.498], [4.91, 5.717, 17.08], [1.014, 9.214, 15.853], [4.833, 7.25, 20.548], [7.989, 5.798, 16.77], [4.835, 1.999, 20.544], [10.083, 1.956, 22.503], [1.336, 9.974, 20.743], [3.086, 0.588, 21.029], [1.334, 7.252, 20.554], [3.136, 10.3, 14.93], [8.376, 2.242, 18.482], [8.338, 8.502, 22.134], [3.053, 4.706, 17.044], [3.086, 9.65, 22.556], [1.333, 2.001, 20.546], [4.836, 3.25, 22.13], [10.089, 9.648, 22.559], [10.084, 7.206, 22.512], [1.455, 7.243, 18.326], [10.086, 5.84, 21.038], [1.227, 2.42, 18.43], [1.335, 3.252, 22.132], [6.589, 0.586, 21.028], [3.086, 5.84, 21.036], [6.883, 10.041, 17.228], [3.487, 8.381, 17.696], [3.019, 3.412, 18.672], [4.378, 3.002, 16.668], [5.139, 0.13, 14.457], [8.285, 7.082, 18.315], [4.774, 2.01, 18.345], [6.586, 4.398, 22.558], [6.624, 5.921, 18.924], [8.452, 0.909, 16.933], [9.966, 3.369, 18.472], [6.628, 3.297, 18.22], [10.086, 4.397, 22.56], [2.787, 10.117, 17.074], [3.085, 4.398, 22.56], [1.494, 9.934, 14.366], [9.267, 3.604, 15.296], [6.575, 0.828, 18.89], [1.117, 9.218, 18.259], [0.077, 0.762, 14.319], [1.439, 3.551, 16.614], [8.068, 4.844, 15.189], [3.074, 6.07, 18.945], [5.099, 3.365, 15.106], [6.477, 4.848, 17.336]]}, "structure_after_r2SCAN": {"cell_angstrom": [10.5, 10.5, 28.0], "elements": "O Si O O O O Si O O O Si O O Si O O Si Si Si O O Si O O O Si Si O Si O O O Si O O Si Si O O Si O Si O Si O O O O Si Si O O Si O O Si O O Si O O O O O O O Si O O O Si O O O Hf O O O O O Hf O O Hf O O Hf O O O Hf O O O Hf O O O Hf O Hf O O O O O O O O O O O Hf O O Hf Hf Hf O O Hf O O Hf Hf Hf Hf Hf Hf Hf O O O Hf Hf Hf O O O O O O Hf O Al O O O O O Al O Al Al", "tags": "0100100010110011011101001011001101001001100010000001001000010111011011111122122211121122122121122121112221121222221121222221212221111111211112121111111111", "positions_angstrom": [[7.891, 5.193, 6.579], [9.39, 2.059, 10.623], [6.822, 0.282, 8.309], [1.609, 0.13, 8.259], [1.811, 1.644, 10.529], [0.536, 1.276, 6.138], [8.693, 3.921, 7.243], [8.406, 7.182, 8.28], [3.621, 8.151, 11.726], [0.491, 7.145, 8.173], [8.911, 4.792, 10.324], [7.867, 1.82, 10.12], [2.058, 3.404, 5.629], [9.74, 7.282, 9.219], [9.819, 6.108, 10.309], [7.066, 9.06, 10.249], [4.563, 2.6, 8.518], [4.082, 6.577, 11.825], [2.755, 4.243, 13.365], [7.476, 5.076, 11.033], [5.439, 8.671, 8.012], [10.104, -0.002, 12.755], [3.94, 5.146, 5.49], [1.858, 6.798, 5.9], [4.175, 6.081, 10.272], [4.308, 0.776, 6.189], [7.158, 6.044, 12.321], [0.85, 9.474, 12.708], [6.03, 9.64, 9.163], [7.02, 7.79, 6.106], [5.461, 9.56, 12.749], [3.496, 0.486, 11.996], [7.302, 1.797, 8.575], [9.58, 8.603, 10.161], [4.41, 7.724, 5.744], [0.564, 7.515, 6.576], [8.313, 8.724, 11.212], [9.622, 7.086, 5.948], [4.414, 2.258, 5.44], [3.211, 1.921, 11.258], [9.987, 1.343, 11.923], [1.221, 1.483, 9.062], [6.127, 2.892, 8.615], [3.434, 6.524, 6.226], [3.645, 4.152, 14.738], [3.928, 3.719, 7.563], [5.436, 10.142, 5.832], [4.317, 1.161, 7.781], [8.194, 6.815, 6.7], [3.628, 3.622, 5.974], [8.135, 2.38, 7.291], [3.0, 5.702, 12.675], [0.884, 2.815, 6.558], [3.536, 6.479, 7.836], [10.133, 1.481, 9.31], [1.424, 10.497, 6.637], [8.848, 4.271, 8.804], [2.868, 0.084, 5.901], [5.616, 8.594, 6.395], [9.639, 3.581, 11.086], [0.703, 9.109, 6.319], [7.952, 7.405, 12.022], [3.259, 3.061, 12.376], [4.757, 10.0, 10.086], [10.112, 3.799, 6.47], [4.13, 2.478, 10.053], [3.062, 5.743, 9.174], [1.507, 2.741, 8.074], [1.815, 4.957, 9.504], [8.708, 9.77, 12.394], [4.341, 9.626, 11.608], [5.556, 6.337, 12.432], [6.306, 7.99, 18.278], [8.61, 8.432, 17.421], [9.959, 0.179, 21.048], [8.211, 9.563, 20.761], [9.962, 0.414, 18.936], [6.459, 9.241, 22.573], [8.21, 6.839, 20.569], [8.207, 1.59, 20.562], [0.353, 2.628, 15.015], [4.727, -0.004, 16.967], [7.709, 5.441, 13.684], [4.708, 8.094, 22.15], [9.987, 6.069, 18.841], [6.476, 9.316, 15.378], [1.208, 8.095, 22.154], [1.207, 4.317, 20.764], [1.243, 3.834, 13.77], [4.708, 9.564, 20.759], [8.208, 2.841, 22.148], [6.44, 3.844, 15.63], [8.209, 4.314, 20.762], [1.672, 5.841, 16.739], [4.722, 6.782, 18.484], [2.96, 1.548, 22.517], [2.963, 6.8, 22.526], [5.337, 1.641, 14.236], [6.458, 5.428, 21.053], [2.927, 0.399, 18.807], [10.071, 9.801, 17.146], [1.101, 0.732, 16.856], [4.706, 4.316, 20.762], [6.455, 6.8, 22.521], [6.457, 1.549, 22.516], [4.804, 5.339, 17.108], [0.807, 8.917, 15.769], [4.704, 6.841, 20.566], [7.855, 5.487, 16.785], [4.706, 1.59, 20.562], [9.955, 1.547, 22.52], [1.208, 9.565, 20.761], [2.958, 0.179, 21.047], [1.205, 6.843, 20.571], [3.016, 9.953, 14.946], [8.255, 1.844, 18.504], [8.21, 8.093, 22.152], [2.951, 4.34, 17.09], [2.957, 9.241, 22.574], [1.205, 1.592, 20.564], [4.707, 2.841, 22.148], [9.96, 9.24, 22.577], [9.956, 6.798, 22.53], [1.326, 6.841, 18.348], [9.958, 5.431, 21.056], [1.114, 2.015, 18.453], [1.206, 2.843, 22.15], [6.46, 0.178, 21.046], [2.957, 5.431, 21.054], [6.771, 9.649, 17.243], [3.355, 7.984, 17.722], [2.913, 3.004, 18.699], [4.278, 2.655, 16.679], [5.022, -0.206, 14.52], [8.154, 6.719, 18.352], [4.648, 1.626, 18.346], [6.457, 3.989, 22.575], [6.504, 5.527, 18.947], [8.326, 0.538, 16.932], [9.845, 2.964, 18.477], [6.521, 2.919, 18.215], [9.958, 3.988, 22.578], [2.648, 9.724, 17.084], [2.956, 3.989, 22.577], [1.368, 9.705, 14.351], [9.194, 3.447, 15.211], [6.456, 0.436, 18.906], [0.988, 8.807, 18.213], [0.043, 0.628, 14.287], [1.34, 3.171, 16.633], [7.931, 4.635, 15.162], [2.951, 5.66, 18.958], [4.996, 3.048, 15.124], [6.38, 4.481, 17.342]]}, "run_times": ["melt and quench of 2 cells with the learned potential PET-MAD, 64 runs (154 atoms): 1,910 to 7,190 s each on 4 vCPUs (AMD EPYC, Intel Xeon).", "r²SCAN relaxation, 128 runs (154 atoms): 103 to 840 s each on 16 vCPUs (AMD EPYC, Intel Xeon).", "HSE06 single point, 4 runs (154 atoms): 361 to 595 s each on 16 vCPUs (AMD EPYC)."]}